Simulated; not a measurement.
{"formula": "C20H32Ag2N6O6P2", "space_group": "P-1", "property": "refractive index and optical absorption", "method": {"name": "r²SCAN+rVV10 by independent particles, moved to HSE06's gap, without excitons, local fields, phonons or spin–orbit coupling", "program": "dft", "known_error": "In our tests on 54 crystals with direct gaps over 1.2 eV, it missed the refractive index measured below the gap by 3% on average, while Abbe numbers were about a quarter too high, and absorption near the edge was often only half the measured."}, "notes": ["Local fields would lower the index and the absorption most for light polarised perpendicular to its layers. In our tests on four layered semiconductors, that index less the one within the layers was 0.2 to 0.6 too high, so a large birefringence may be half the real one, and a small one many times too small or of the wrong sign.", "The onsets share the error of HSE06's gap. In our tests on 80 compounds of Cu or Ag, HSE06 missed the measured gap by 0.35 eV on average, and was usually too narrow.", "Coordinates of k are in the reciprocal axes of the conventional cell.", "The remaining notes are on the crystal's structure and ground state.", "r²SCAN+rVV10 puts Cu's and Ag's filled d levels too high, so such a compound's gap is typically 0.6 to 1.1 eV too narrow, and can close."], "values": {"refractive_index_at_long_wavelengths": 1.76, "electronic_permittivity": 3.1, "refractive_index_at_589_nm": 1.8, "refractive_index_at_589_nm_by_polarisation": {"at 31° from c": 1.69, "at 38° from b": 1.81, "at 24° from a": 1.89}, "birefringence_at_long_wavelengths": 0.179, "birefringence_at_589_nm": 0.203, "abbe_number": 29, "onset_of_direct_absorption_at_1_per_μm_eV": 3.82, "onset_above_band_gap_eV": 0.24, "onset_of_direct_absorption_at_10_per_μm_eV": 4.54, "direct_absorption_at_589_nm_per_μm": 0, "efficiency_of_an_ideal_solar_cell_0.5_μm_thick_by_direct_absorption_percent": 0.4}, "structure": {"cell": {"a": 6.958, "b": 9.715, "c": 10.101, "alpha": 95.13, "beta": 108.65, "gamma": 107.25}, "sites": [["Ag", "2i", 0.0375, 0.4082, 0.3537], ["C", "2i", 0.0518, 0.8791, 0.4566], ["C", "2i", 0.1096, 0.7496, 0.412], ["C", "2i", 0.1601, 0.1381, 0.5557], ["C", "2i", 0.172, 0.1359, 0.1724], ["C", "2i", 0.2113, 0.0184, 0.5125], ["C", "2i", 0.2666, 0.4055, 0.0866], ["C", "2i", 0.3089, 0.1867, 0.982], ["C", "2i", 0.3799, 0.6114, 0.872], ["C", "2i", 0.458, 0.8413, 0.7966], ["C", "2i", 0.464, 0.6271, 0.6556], ["P", "2i", 0.2446, 0.3334, 0.2466], ["O", "2i", 0.0112, 0.3762, 0.5828], ["O", "2i", 0.2516, 0.803, 0.1022], ["O", "2i", 0.2696, 0.7713, 0.3756], ["N", "2i", 0.3174, 0.1093, 0.1025], ["N", "2i", 0.36, 0.6808, 0.7456], ["N", "2i", 0.3991, 0.3462, 0.0276], ["H", "2i", 0.007, 0.0963, 0.0942], ["H", "2i", 0.1037, 0.3755, 0.0068], ["H", "2i", 0.1406, 0.1551, 0.9106], ["H", "2i", 0.1763, 0.0743, 0.2583], ["H", "2i", 0.2644, 0.7956, 0.2003], ["H", "2i", 0.2689, 0.906, 0.0971], ["H", "2i", 0.2854, 0.2454, 0.6003], ["H", "2i", 0.2861, 0.6473, 0.9272], ["H", "2i", 0.3394, 0.5256, 0.1164], ["H", "2i", 0.3141, 0.4922, 0.8354], ["H", "2i", 0.3767, 0.0337, 0.5232], ["H", "2i", 0.3621, 0.8756, 0.8514], ["H", "2i", 0.4036, 0.1532, 0.9259], ["H", "2i", 0.3829, 0.5082, 0.6186], ["H", "2i", 0.4419, 0.6774, 0.5616], ["H", "2i", 0.4524, 0.8946, 0.7053]], "relaxed_in": "r²SCAN+rVV10", "starting_structure": "a measured one from the Crystallography Open Database"}, "ground_state": {"method": "r²SCAN+rVV10", "program": "dft", "energy_above_hull_meV_per_atom": 270, "magnetic_order": "none"}, "notes_on_the_results": {"notes": ["Every transition is moved up by 0.99 eV, which makes the least direct gap 3.59 eV, as in HSE06. That is also its band gap, to within 0.02 eV.", "The transition across r²SCAN+rVV10's least direct gap, at the zone-boundary point k = (0, 0.5, 0), is weak: its Kane energy 2|p|²/m is 0.06 eV, as a mean over polarisations. The first transition at that point whose mean Kane energy is 1 eV or more lies 1.61 eV higher.", "Some polarisation reaches 1 per μm at 3.60 eV, and at 3.86 eV all of them do, a spread of 0.27 eV. The first polarisation lies nearly perpendicular to the bc plane and the last at 42° from a, 20° apart. In between, the strongest absorption falls back to 0.99 per μm, at 3.76 eV.", "Up to 11 eV, the mean ε₂, smoothed, has peaks of 0.73 at 4.6 eV, 3.1 at 5.5 eV, 3.1 at 6.4 eV and 1.7 at 8.6 eV."]}, "run_times": {"this_property": ["HSE06 single point with band energies (68 atoms, 18 k-points, bands at 6 k-points): 45 s on 32 vCPUs (AMD EPYC).", "r²SCAN+rVV10 single point with independent-particle optics, 2 runs (68 atoms, 36 k-points): 38 s (1 k-point for the optics, 93 empty bands) and 16 min (154 empty bands) on 16 vCPUs (AMD EPYC).", "Together these used 4.7 vCPU-hours."]}}